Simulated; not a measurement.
{"formula": "Mn3Ge2", "space_group": "R-3m", "property": "magnetic moments under pressure", "method": {"name": "r²SCAN, from cells of slightly less and more volume with the shape and atoms relaxed, at 0 K", "program": "dft", "known_error": "In our tests of r²SCAN on three strongly magnetic metals, the net moment's fall with pressure was within 12% of the measured one in two of them, but three times too small in YFe₂, and in 29 crystals whose d ln m/d ln V was 1 or more, another meta-GGA found no magnetic order in half, and typically differed by a factor of two in the rest."}, "notes": ["r²SCAN can give V, Cr or Mn moments that are too large, or that the real metal lacks, and may then make it far too soft. In one test, on ten metals in which a third or more of the atoms were of those elements and had at least 1 μB, three bulk moduli were 24 to 43% below the measured ones, and the rest within 18%.", "The remaining notes are on the crystal's structure and ground state.", "r²SCAN can give a metal moments that are too large, or that the real one lacks, and can choose the wrong order.", "r²SCAN's large moments on Mn made several metals' volumes over 5% too large in our tests."], "caution": "The crystal's structure or ground state is in some doubt; see the notes after the results.", "values": {"log_moment_slope_with_log_volume": 1.31, "hydrostatic_bulk_modulus_GPa": 71.8}, "structure": {"cell": {"a": 5.215, "c": 19.206}, "sites": [["Mn", "18h", 0.1647, 0.8353, 0.4399], ["Ge", "6c", 0, 0, 0.1153], ["Ge", "6c", 0, 0, 0.332]], "relaxed_in": "r²SCAN", "starting_structure": "a calculated one from the Open Quantum Materials Database"}, "ground_state": {"method": "r²SCAN", "program": "dft", "energy_above_hull_meV_per_atom": 64, "magnetic_order": "antiferromagnetic"}, "notes_on_the_results": {"notes": ["With 2% less and more volume (steps of 0.02 in ln V), and the shape and atoms relaxed, in the same magnetic order, the pressure changes by +1.56 and −1.32 GPa, which is a bulk modulus of 71.8 GPa. Each 1% of volume changes a by 0.33% and c by 0.34%.", "The integral of the spin density's size, which is 2.00 μB per atom, changes by −2.58% when squeezed and by +2.68% when stretched, so d ln m/d ln V is 1.31.", "The remaining notes are on the crystal's structure and ground state.", "In its magnetic order, a distortion strains the crystal by up to 1.6% and shifts atoms by up to 0.06 Å, which is averaged out in the structure that is given."]}, "run_times": {"this_property": ["r²SCAN relaxation in a fixed cell, 9 runs (20 atoms, 300 k-points, spin-polarised): from 38 s (1 step) to 1.8 min (6 steps) on 16 vCPUs (AMD EPYC), summing to 9.3 min."]}}